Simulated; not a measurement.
{"formula": "MnGeO", "space_group": "Pmn2_1", "property": "orbital make-up of the electronic states", "method": {"name": "r²SCAN, with Löwdin's projections of the states", "program": "our DFT code", "known_error": "In our tests on 61 crystals, our DFT code and VASP agreed within 0.05 eV on a centre and 1 point on a share nine times in ten, but another choice of orbitals often changes a share by 10 to 60% of itself, and typically moves a centre by 0.1 eV, or by 0.3 for an early metal's d and 0.7 for a metal's p."}, "notes": ["Our DFT code projects the states on free atoms' orbitals, made orthogonal by Löwdin's method, and our own script averages over energy, so counts and shares are approximate.", "A shell's centre is the mean energy of the middle 80% of its filled states, over all its element's atoms, and its marks are the means around their 10% and 90% points. Its count includes its share of the bonds, so a formally empty shell has one too.", "What a shell has below the lowest energy that is counted, as in the 2s bands of N, O and F, is left out, so its count can be short.", "Energies are from the Fermi level, and states are counted down to −12 eV, or −17 for Ge 4s. A shell may have gaps between its marks, so its centre is a mean and needn't be a level. Weight in a distant band can pull a mark far out, and the centre too.", "Densities of states are of both spins, and are converged to about 5%, except beside narrow peaks and in dips. Those at the Fermi level are averaged over about 0.1 eV, so beside a steep edge they take in its tail.", "The rest of the states lies in shells that aren't named, such as most elements' outer s, or in no orbital, as between the atoms. Most metals' empty p shells aren't projected on, so their neighbours' counts and shares take in part of that weight.", "The remaining notes are on the crystal's structure and ground state.", "Without a U, r²SCAN can turn an insulating oxide or halide with moments into a metal.", "r²SCAN can give a metal moments that are too large, or that the real one lacks, and can choose the wrong order.", "r²SCAN's large moments on Mn made several metals' volumes over 5% too large in our tests."], "values": {"filled_shells": {"Mn 3d": {"electrons_per_atom": 5.3, "centre_eV": -3.04, "lower_mark_eV": -5.8, "upper_mark_eV": -1.1}, "Ge 4s": {"electrons_per_atom": 1.5, "centre_eV": -7.86, "lower_mark_eV": -10.6, "upper_mark_eV": -2.3}, "Ge 4p": {"electrons_per_atom": 2.4, "centre_eV": -3.47, "lower_mark_eV": -7.9, "upper_mark_eV": -0.7}, "O 2p": {"electrons_per_atom": 5.1, "centre_eV": -5.45, "lower_mark_eV": -7.7, "upper_mark_eV": -2.2}}, "states_at_the_fermi_level_per_eV_per_atom": 0.18, "mean_states_per_eV_per_atom_in_ranges_from_the_fermi_level": {"−1.5 to 0 eV": 0.44, "−0.3 to 0 eV": 0.23, "0 to 0.3 eV": 0.16, "0 to 1.5 eV": 0.27}, "shares_at_the_fermi_level_percent": {"Ge 4p": 38, "Mn 3d": 34, "O 2p": 10, "Ge 4s": 10, "the rest": 7}, "states_at_the_fermi_level_per_eV_per_atom_of_its_element": {"Mn 3d": 0.18, "Ge 4s": 0.055, "Ge 4p": 0.21, "O 2p": 0.056}}, "structure": {"cell": {"a": 3.023, "b": 5.806, "c": 4.674}, "sites": [["Mn", "2a", 0, 0.1841, 0], ["Ge", "2a", 0, 0.6376, 0.096], ["O", "2a", 0, 0.8686, 0.7958]], "relaxed_in": "r²SCAN", "starting_structure": "a calculated one from the Alexandria database"}, "ground_state": {"method": "r²SCAN", "program": "our DFT code", "energy_above_hull_meV_per_atom": 272, "magnetic_order": "antiferromagnetic"}, "notes_on_the_results": {"notes": ["Within 1.5 eV of the Fermi level the density of states, per eV and atom and averaged over about 0.1 eV, is highest (0.77) at −1.35 eV. It stays above half of that from −1.93 to −0.98 eV, which reaches beyond those 1.5 eV. Within 1.5 eV of the Fermi level it is lowest (0.15) at +0.35 eV."]}, "run_times": {"this_property": ["Our DFT code, r²SCAN single point with density of states (12 atoms, 288 k-points, 1,848-point k-mesh for the density of states, spin-polarised): 55 s on 16 vCPUs (AMD EPYC)."]}}